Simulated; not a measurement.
{"formula": "Ca5PdO6", "space_group": "C2/m", "property": "orbital make-up of the electronic states", "method": {"name": "r²SCAN, with Löwdin's projections of the states", "program": "our DFT code", "known_error": "In our tests on 61 crystals, our DFT code and VASP agreed within 0.05 eV on a centre and 1 point on a share nine times in ten, but another choice of orbitals often changes a share by 10 to 60% of itself, and typically moves a centre by 0.1 eV, or by 0.3 for an early metal's d and 0.7 for a metal's p."}, "notes": ["Our DFT code projects the states on free atoms' orbitals, made orthogonal by Löwdin's method, and our own script averages over energy, so counts and shares are approximate.", "A shell's centre is the mean energy of the middle 80% of its filled states, over all its element's atoms, and its marks are the means around their 10% and 90% points. Its count includes its share of the bonds, so a formally empty shell has one too.", "What a shell has below the lowest energy that is counted, as in the 2s bands of N, O and F, is left out, so its count can be short.", "Energies are from the valence-band top, and states are counted down to −12 eV. A shell may have gaps between its marks, so its centre is a mean and needn't be a level. Weight in a distant band can pull a mark far out, and the centre too.", "The shares of the highest filled and the lowest empty state are means over any states that are degenerate with them. Those within 0.3 eV can differ, since a flatter band nearby can outweigh that state.", "The rest of the states lies in shells that aren't named, such as most elements' outer s, or in no orbital, as between the atoms. Most metals' empty p shells aren't projected on, so their neighbours' counts and shares take in part of that weight.", "The empty d shell of Ca is projected on for the shares, and not for the counts.", "The d shell of Ca is wide enough to take in part of the neighbours' states, so its weight in the filled states can be too high.", "The remaining notes are on the crystal's structure and ground state.", "r²SCAN can choose the wrong magnetic order, or give one to a crystal that really has none."], "caution": "The crystal's structure or ground state is in some doubt; see the notes after the results.", "values": {"filled_shells": {"Pd 4d": {"electrons_per_atom": 8.6, "centre_eV": -2.16, "lower_mark_eV": -3.9, "upper_mark_eV": -0.4}, "O 2p": {"electrons_per_atom": 5.3, "centre_eV": -2.11, "lower_mark_eV": -3.4, "upper_mark_eV": -0.9}}, "shares_within_0.3_eV_of_the_valence_band_top_percent": {"O 2p": 57, "Pd 4d": 36, "Ca 3d": 3, "the rest": 4}, "shares_within_0.3_eV_of_the_conduction_band_bottom_percent": {"Pd 4d": 60, "O 2p": 32, "Ca 3d": 3, "the rest": 4}, "shares_of_the_highest_filled_state_percent": {"O 2p": 58, "Pd 4d": 35, "Ca 3d": 3, "the rest": 4}, "shares_of_the_lowest_empty_state_percent": {"Pd 4d": 60, "O 2p": 31, "Ca 3d": 3, "the rest": 5}}, "structure": {"cell": {"a": 5.809, "b": 10.059, "c": 5.798, "beta": 109.43}, "sites": [["Ca", "2a", 0, 0, 0], ["Ca", "4g", 0, 0.3367, 0], ["Ca", "4h", 0, 0.1673, 0.5], ["Pd", "2d", 0, 0.5, 0.5], ["O", "4i", 0.2493, 0, 0.7504], ["O", "8j", 0.2489, 0.1671, 0.2481]], "relaxed_in": "r²SCAN", "starting_structure": "a calculated one from the Alexandria database"}, "ground_state": {"method": "r²SCAN", "program": "our DFT code", "energy_above_hull_meV_per_atom": 86, "magnetic_order": "antiferromagnetic"}, "notes_on_the_results": {"notes": ["The remaining notes are on the crystal's structure and ground state.", "Without a U, the gap in r²SCAN of a compound with moments on an open d shell can be several times too narrow."]}, "run_times": {"this_property": ["Our DFT code, r²SCAN single point with density of states, 2 runs (24 atoms, 75 k-points, 605-point k-mesh for the density of states, spin-polarised): 83 to 86 s each on 16 vCPUs (AMD EPYC).", "Of these, the runs added for the analysis of the shells (methods run: r²SCAN) used 23 vCPU-minutes.", "Of these, the runs added for the analysis of the band edges (methods run: r²SCAN) used 22 vCPU-minutes.", "A calculation may also rest on runs that weren't added for it."]}}